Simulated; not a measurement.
{"formula": "Sr2SnS3F2", "space_group": "Pnma", "property": "the gap and the moments in a hybrid functional", "method": {"name": "a hybrid functional, starting from the crystal as relaxed in r²SCAN", "program": "dft", "settings": {"hybrid": "r2SCAN0"}, "run_in": "r²SCAN0", "as_run": ["The DFT code calculated the crystal as relaxed in r²SCAN, with no atom moved, in r²SCAN0, which has 25% exact exchange at every range, with the rest of exchange and correlation from r²SCAN."], "in_general": "Bands and any moments are made self-consistent in the hybrid from the ground state's magnetic order, with atoms held and without spin–orbit coupling. The less a crystal screens, the more exact exchange it needs. In our tests against 125 nonmagnetic solids' measured gaps, HSE06 was mostly nearer where PBE0 gave under 5 eV, which averaged 0.5 too wide. PBE0 was nearer above. Beyond 6.5 eV both fell short. The DFT code gives the levels and the moments, and our own scripts find the band edges among them."}, "notes": ["The DFT code calculated the crystal as relaxed in r²SCAN, with no atom moved, in r²SCAN0, which has 25% exact exchange at every range, with the rest of exchange and correlation from r²SCAN."], "structure": {"cell": {"a": 5.967, "b": 18.898, "c": 5.975}, "sites": [["Sr", "8d", 0.2469, 0.073, -0.0024], ["Sn", "4c", 0.343, 0.25, 0.5727], ["S", "4c", 0.2511, 0.25, -0.0238], ["S", "8d", 0.2571, 0.6326, -0.0137], ["F", "8d", 0.0008, 0.4997, 0.2525]], "relaxed_in": "r²SCAN", "starting_structure": "a measured one from the Crystallography Open Database"}, "values": {"band_gap_by_r²SCAN0_in_eV": 4.16}, "notes_on_the_results": {"notes": ["Band gap (r²SCAN0): 4.16 eV, direct, at Γ. r²SCAN's own gap is 2.53 eV, and direct."]}, "run_times": {"this_calculation": ["r²SCAN0 single point with band energies (32 atoms, 18 k-points, bands at 6 k-points): 44 s on 32 vCPUs (AMD EPYC)."]}}